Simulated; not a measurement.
{"formula": "Ti2CoPt2CuZn2", "space_group": "P-4m2", "property": "relaxed structure and formation energy", "method": {"name": "r²SCAN", "program": "dft", "known_error": "On magnetic metals in our tests, it missed measured formation enthalpies by 0.08 eV per atom and volumes by 2% on average. Its competing phases and elements may have used any of our builds. Put on one zero, their energies agreed within 0.13 meV per atom in nine of ten, but about one magnetic run in fifty ended in another state."}, "notes": ["A learned potential took the relaxation's first steps, and DFT finished it. No distortion of lower symmetry was looked for, except any that an order of spins or orbitals brings, so the crystal may be unstable against one.", "The values with spin–orbit coupling rest on a further run, with no atom moved and the spins started along c. All the others leave it out.", "The hull is built from a list of measured and predicted phases of these elements, in the same method. Most of those were relaxed by a learned potential and then loosely by DFT, which in a few left the potential's cell as it was.", "In our tests the cohesive energies of 22 transition metals missed by 0.4 eV per atom on average, and a compound carries its elements' errors in proportion.", "The states at the Fermi level are averaged over about 0.1 eV.", "A label such as Pt1 counts that element's sites, in the structure's order.", "Our list of phases has no other structure of this formula, so none was compared.", "r²SCAN puts the magnetic metals Cr, Fe and Co too low in energy beside many of their compounds, so one that has been made can seem unstable, most of all where that element is among its competing phases. In our tests, the formation energies of CoSb, Co₂P, Zr₂Co, HfCo₂, FeGe, FeSi and Cr₃Si lay about 0.1 to 0.2 eV per atom above measured ones, but those of Pt's alloys with Cr or Fe (CrPt₃, FePt, FePt₃ and Fe₃Pt) lay about as far below.", "r²SCAN can give a metal moments that are too large, or that the real one lacks, and can choose the wrong order."], "structure": {"cell": {"a": 4.277, "c": 6.096}, "sites": [["Ti", "2g", 0, 0.5, 0.2447], ["Co", "1a", 0, 0, 0], ["Pt", "1b", 0.5, 0.5, 0], ["Pt", "1d", 0, 0, 0.5], ["Cu", "1c", 0.5, 0.5, 0.5], ["Zn", "2g", 0, 0.5, 0.7498]], "relaxed_in": "r²SCAN", "before_relaxation": {"source": "a calculated one from the Open Quantum Materials Database", "space_group": "P-4m2", "cell": {"a": 4.306, "c": 6.091}, "sites": [["Ti", "2g", 0, 0.5, 0.2399], ["Co", "1a", 0, 0, 0], ["Pt", "1b", 0.5, 0.5, 0], ["Pt", "1d", 0, 0, 0.5], ["Cu", "1c", 0.5, 0.5, 0.5], ["Zn", "2g", 0, 0.5, 0.7476]]}}, "values": {"formation_energy_eV_per_atom": -0.599, "energy_above_hull_meV_per_atom": 0, "cohesive_energy_eV_per_atom": 4.64, "band_gap_eV": 0.0, "states_at_fermi_level_per_eV_per_atom": 0.49, "unenhanced_sommerfeld_coefficient_mJ_per_K2_per_mol_of_atoms": 1.14, "density_g_per_cm3": 11.01, "volume_Å3_per_atom": 13.94, "magnetic_order": "antiferromagnetic", "kind_of_order_is_decided_in_this_method": true, "net_moment_μB_per_formula_unit": 0.0, "formation_energy_with_spin_orbit_eV_per_atom": -0.593, "band_gap_with_spin_orbit_eV": 0.0, "states_at_fermi_level_with_spin_orbit_per_eV_per_atom": 0.49, "dimensions_of_bonding": 3, "is_polar": false, "nearest_neighbours_Å": {"Ti–Co": 2.61, "Ti–Pt": 2.61, "Cu–Zn": 2.63, "Pt–Zn": 2.63}, "neighbours": {"Ti": "2 Co at 2.61 Å, 4 Pt (2 at 2.61 and 2 at 2.64 Å), 2 Cu at 2.64 Å and 6 Zn (5 at 3.02 and 1 at 3.08 Å)", "Co": "4 Ti at 2.61 Å, 4 Zn at 2.63 Å and 6 Pt (4 at 3.02 and 2 at 3.05 Å)", "Pt1": "4 Ti at 2.61 Å, 4 Zn at 2.63 Å, 4 Co at 3.02 Å and 2 Cu at 3.05 Å", "Pt2": "4 Zn at 2.63 Å, 4 Ti at 2.64 Å, 4 Cu at 3.02 Å and 2 Co at 3.05 Å", "Cu": "4 Zn at 2.63 Å, 4 Ti at 2.64 Å and 6 Pt (4 at 3.02 and 2 at 3.05 Å)", "Zn": "4 Pt at 2.63 Å, 2 Cu at 2.63 Å, 2 Co at 2.63 Å and 6 Ti (5 at 3.02 and 1 at 3.08 Å)"}, "lowest_mixture_of_other_formulas": [{"formula": "TiPtZn", "space_group": "Cmcm", "share_of_atoms": 0.375, "formation_energy_eV_per_atom": -0.786, "structure_is_by_analogy": true}, {"formula": "TiPt2Zn", "space_group": "I4/mmm", "share_of_atoms": 0.25, "formation_energy_eV_per_atom": -0.906, "structure_is_from": "our own calculations"}, {"formula": "Cu3Zn", "space_group": "Pm-3m", "share_of_atoms": 0.167, "formation_energy_eV_per_atom": -0.076, "structure_is_by_analogy": true}, {"formula": "Ti3Co4Zn", "space_group": "R-3m", "share_of_atoms": 0.167, "formation_energy_eV_per_atom": -0.363, "structure_is_from": "Alexandria"}, {"formula": "Co", "share_of_atoms": 0.042}], "energy_above_that_mixture_meV_per_atom": -4}, "notes_on_the_results": {"notes": ["The formation energy is relative to ω-Ti (lower in r²SCAN than its usual form), ferromagnetic fcc Co (lower in r²SCAN than its usual form), fcc Pt, fcc Cu and hcp Zn."]}, "run_times": {"relaxation_and_ground_state": ["The learned potential PET-OMat, first guess at the structure, which DFT may not use (8 atoms): 7 s on 4 vCPUs (Intel Xeon).", "r²SCAN single point, 9 runs: from 10 s (8 atoms, 96 k-points, spin-polarised) to 49 s (16 atoms, 128 k-points, spin-polarised, light settings) on 4 vCPUs, summing to 4.0 min.", "r²SCAN single point (16 atoms, 384 k-points, spin-polarised): 27 s on 16 vCPUs (AMD EPYC).", "r²SCAN relaxation (8 atoms, 360 k-points, spin-polarised, 5 steps): 14 s on 16 vCPUs (AMD EPYC).", "r²SCAN single point with band energies (16 atoms, 384 k-points, bands at 113 k-points, spin-polarised): 64 s on 16 vCPUs (AMD EPYC).", "r²SCAN single point with density of states (16 atoms, 5×5×5 k-mesh, 10×10×10 k-mesh for the density of states, spin-polarised): 31 s on 16 vCPUs (AMD EPYC).", "r²SCAN+SOC single point with density of states (16 atoms, 5×5×5 k-mesh, 10×10×10 k-mesh for the density of states): 57 s on 16 vCPUs (AMD EPYC).", "Together these used 68 vCPU-minutes."]}}